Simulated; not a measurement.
{"step": "Si2H6* → 2 SiH3*", "covered_by": "F*, 16 in the cell, or 10.1 a nm²", "face": "MnP-type RhSi(011)", "about": "Part of a network of reactions for the thermal atomic layer deposition of RhSi on itself. The slab was cut from the crystal at rev-vdW-DF2's lattice (a = 5.570, b = 3.107, c = 6.393 Å), and is 7.0 Å thick, with its lowest 50% of atoms held and Si outermost. In rev-vdW-DF2 it had the lowest surface energy of 38 endings of 9 low-index faces that aren't polar, each in its smallest cell, at chemical potentials midway between those of the film's equilibria with its two neighbouring solids. In rev-vdW-DF2's tests of this slab with Cl, CO and an adatom, a finer k-mesh than the energies' moved an energy of adsorption by up to 0.02 eV (1.2%), and more held layers by 0.05 eV (3.8%), where the percentages are of those energies' mean size. The film is taken to be this form of the crystal, though it may grow in another, or be amorphous.", "method": "Plane-wave PAW DFT in our DFT code. rev-vdW-DF2 made the structures and vibrations, from starts that learned potentials proposed, and r²SCAN+rVV10, optB88-vdW and RPBE are single points on those structures. optB88-vdW is close kin to rev-vdW-DF2, so their agreement shows little. RPBE has no dispersion, so it binds large fragments too weakly, to the slab and to each other. A star marks what is adsorbed. Energies are electronic, with no zero-point energy unless they say so. PET-MAD ran with D3 dispersion. The slab is Rh48Si48, with its lowest 48 atoms held, in a cell of 1.58 nm² by 25 Å, with a dipole correction. Its k-mesh is 2×2 shifted for structures and 2×2 shifted for energies, which are extrapolated from a Gaussian smearing of 0.2 eV. Each energy had a search for lower electronic states. rev-vdW-DF2's also tested for a magnet, and the other methods have spin only where it found one. In a bond or a structure the slab's atoms are marked (s) and the layer's (l), and z is from the slab's highest atom under the layer alone. Atoms count as bonded within 1.22 times the sum of their covalent radii plus 0.1 Å, and hollows of different stacking aren't told apart. Wavenumbers are with the slab held still, so by the reduced mass the stretch of a bond to one of its atoms is too low, by up to about half where that atom is much the lighter. The layer is held still too, so the stretch of a heavy atom's bond to one of its light atoms can be several times too low. The layer's copies are spectators, and whatever the equation names is added to them. Every structure has that same count, which stay whole on the slab but are arranged anew, and its energy is taken against the layer alone, as its own search arranged it, which needn't be the lowest way. What is added can squeeze the spectators into the rest of a small cell, which can cost more than on a wide face at this coverage. Only a metal atom that is added, bare or in a complex, may bond to spectators, and not if one of its ligands is their like. Any other bond to one counts as another species, and so as another step. Whether such a layer would form, or last at a process's temperature, isn't tested here. Each reactant and product is at its lowest found, in a cell of its own with the whole layer. But Si2H6* was sought by landing the free molecule, so a lower form may lie behind a barrier. A path may pass through such a form, and the values still count from the given one.", "the_layer_alone_in_rev-vdW-DF2": {"copies_by_their_bonds": {"F to 1 Si": 13, "F to 1 Rh and 1 Si": 3}, "it_rebuilds_the_face": "It moves atoms of the slab by up to about 1.8 Å."}, "search": "The learned potential PET-MAD began 36 scans and 80 guesses with the bonds half made, tried tops in 96 further arrangements of the spectators, and refined the lowest.", "known_errors": ["Against 15 barriers of small molecules on Ru, Rh, Ir and NiAl, derived from measurements (three are those of functionals that match molecular beams, one of them RPBE), the mean absolute error was 0.41 eV (46% of the mean size) in rev-vdW-DF2, 0.50 (55%) in r²SCAN+rVV10, 0.35 (39%) in optB88-vdW and 0.16 (18%) in RPBE. On average rev-vdW-DF2 put the 7 from the gas 0.56 eV (77%) too low, the 5 splittings on the surface 0.29 eV (31%) too low and the 3 recombinations 0.28 eV (22%) too high. In rev-vdW-DF2, 29 differences between them of over 0.2 eV (0.87 on average) were 58% off, and 86% had the right sign. So rev-vdW-DF2 missed our pass mark (0.2 eV and 25%, with differences under 50% off and 85% right in sign). RPBE met it. Trends between faces are barely tested. No measured case had a halogen, a precursor or a large ligand, or was on Mo or a silicide.", "That check is of clean faces. Among spectators only two values were checked, water's binding among O on Ru and CO's barrier to burning among O on Rh (with 0.44 of a layer, against the measured 0.5), and the mean absolute error was 0.18 eV (20% of the mean size) in rev-vdW-DF2, 0.33 (37%) in r²SCAN+rVV10, 0.18 (21%) in optB88-vdW and 0.27 (30%) in RPBE. These are too few for a pass.", "A lower arrangement may exist. A fragment that is no step's reactant has seldom had such a start.", "Of 161 random states and tops on covered faces, a search twice as long from another seed found one lower by over 0.1 eV for 29 (18%), by 1.12 eV at most, and only a higher one for 25. It found one for 1 of the 2 that had none.", "In 14 random cases with no spin in the narrower cells, VASP's r²SCAN+rVV10 gave the saddles' heights over their two ends within 0.008 eV of this program's on average (1.0% of their mean size), and 0.04 eV at worst."], "outcome": "Its barrier is unknown, which doesn't show that the step is slow. DFT converged no saddle on the lowest proposed path, and gave no sound estimate of its top.", "reaction_energy_eV": {"covered": {"rev-vdW-DF2": -1.62, "r²SCAN+rVV10": -1.78, "optB88-vdW": -1.5, "RPBE": -1.32, "range": "0.46 eV, 30% of their mean size (0.28 eV without RPBE)", "signs": "agree"}}, "doubts": ["Some of these results are doubtful; see the notes after them."], "notes_on_the_results": {"doubts": ["Si2H6*, with the layer, moves an atom of the slab by about 1.79 Å, so it doesn't simply lie on the face as that was cut.", "In rev-vdW-DF2 1 of 7 starts of Si2H6* didn't stay as they were. The lowest of those became SiH3SiH2* + H*, 1.13 eV above the given state, which may be short-lived.", "In rev-vdW-DF2 4 of 6 starts of Si2H6* on the clean face didn't stay as they were. The lowest of those became SiH3SiH2* + H*, 0.06 eV above the given state, which may be short-lived.", "SiH3*, with the layer, moves an atom of the slab by about 2.34 Å, so it doesn't simply lie on the face as that was cut."]}, "run_times": ["a search for a fragment's layers with the learned potential PET-MAD (128 atoms): 7,575 s on 16 vCPUs (AMD EPYC).", "anneals by molecular dynamics, and relaxations with a learned potential, and not DFT (112 atoms): 118 s on one shared H100.", "relaxations with a learned potential, and not DFT (112 atoms): 3 s on one shared H100.", "rev-vdW-DF2 relaxation of a slab in our DFT code, 4 runs (112 atoms): 119 to 319 s each on 16 vCPUs (AMD EPYC).", "rev-vdW-DF2 single point on a slab in our DFT code, with a search for lower electronic states, 3 runs (112 atoms): 35 to 726 s each on 16 vCPUs (AMD EPYC, Intel Xeon).", "a search for a fragment's poses with the learned potential PET-MAD (104 atoms): 358 s on 16 vCPUs (AMD EPYC).", "a search for a step's saddles with the learned potential PET-MAD, 2 runs (104 to 120 atoms): 3,914 to 4,843 s each on 16 vCPUs (AMD EPYC).", "a search for a fragment's poses among spectators with the learned potential PET-MAD (120 atoms): 1,844 s on 16 vCPUs (Intel Xeon).", "rev-vdW-DF2 search for a saddle and its ends in our DFT code, with the learned potential PET-MAD choosing the steps (120 atoms): 16,129 s on 16 vCPUs (Intel Xeon).", "r²SCAN+rVV10 single point on a slab in our DFT code, with a search for lower electronic states (112 atoms): 165 s on 16 vCPUs (AMD EPYC).", "optB88-vdW single point on a slab in our DFT code, with a search for lower electronic states (112 atoms): 143 s on 16 vCPUs (Intel Xeon).", "RPBE single point on a slab in our DFT code, with a search for lower electronic states (112 atoms): 32 s on 16 vCPUs (AMD EPYC).", "rev-vdW-DF2 relaxation of a held top in our DFT code, with the learned potential PET-MAD choosing the steps (120 atoms): 1,179 s on 16 vCPUs (Intel Xeon)."]}